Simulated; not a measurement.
{"series": "The ions of M(OMe)4(SMe2), in the gas", "what_changes": "the central atom, M", "about": "These values are gathered from the members' own records, and the series may have further members that aren't given here. A pair of members is compared in the methods that have both. The methods disagree on it if two put it in opposite orders, each by more than any stated margin, and it's otherwise too close to tell if one is within that margin. Signs are counted likewise. A percentage is null where the mean size is within the margin. Agreement between methods doesn't show that they're right.", "quantities": [{"quantity": "the vertical ionisation energy, in eV", "methods_and_checks": ["Single points in PySCF, in a triple-zeta basis with diffuse functions (quadruple zeta for CCSD(T)), on ωB97X-D3(BJ) structures, with a shared spin–orbit shift and, unless the value is vertical, zero-point energy. A member may never have been made. The check that follows covers only the members that are marked as within it. On 24 measured vertical ionisation energies of transition metals' compounds (d⁰ and d¹⁰ halides and oxides, metallocenes and two carbonyls), ωB97M-V is off by a mean of 0.22 eV (2.3%), which passes the limit of 5% that was set beforehand, as do its trends."], "members": [{"member": "Ti(OMe)4(SMe2)", "ωB97M-V": 8.71, "PBE0-D3(BJ)": 8.33, "r²SCAN-D4": 7.99, "B2GP-PLYP-D3(BJ)": 8.6}, {"member": "Zr(OMe)4(SMe2)", "ωB97M-V": 8.86, "PBE0-D3(BJ)": 8.33, "r²SCAN-D4": 7.92, "B2GP-PLYP-D3(BJ)": 8.81}, {"member": "Hf(OMe)4(SMe2)", "ωB97M-V": 8.97, "PBE0-D3(BJ)": 8.43, "r²SCAN-D4": 7.99, "B2GP-PLYP-D3(BJ)": 8.94}], "agreement": {"margin": 0.05, "all methods": {"on_each_member's_sign": {"agree": 3, "disagree": 0}, "on_each_pair's_order": {"agree": 1, "disagree": 1, "too_close_to_tell": 1}}, "PBE0-D3(BJ) against ωB97M-V": {"on_each_member's_sign": {"agree": 3, "disagree": 0}, "on_each_pair's_order": {"agree": 2, "disagree": 0, "too_close_to_tell": 1}, "mean_difference": -0.483, "mean_absolute_difference_as_percent_of_the_mean_size": 5.5, "mean_absolute_difference_in_changes_between_members_as_percent_of_their_mean_size": 61.5}, "r²SCAN-D4 against ωB97M-V": {"on_each_member's_sign": {"agree": 3, "disagree": 0}, "on_each_pair's_order": {"agree": 1, "disagree": 1, "too_close_to_tell": 1}, "mean_difference": -0.88, "mean_absolute_difference_as_percent_of_the_mean_size": 9.9, "mean_absolute_difference_in_changes_between_members_as_percent_of_their_mean_size": 100.0}, "B2GP-PLYP-D3(BJ) against ωB97M-V": {"on_each_member's_sign": {"agree": 3, "disagree": 0}, "on_each_pair's_order": {"agree": 3, "disagree": 0}, "mean_difference": -0.0633, "mean_absolute_difference_as_percent_of_the_mean_size": 0.7, "mean_absolute_difference_in_changes_between_members_as_percent_of_their_mean_size": 30.8}}}, {"quantity": "the adiabatic ionisation energy, in eV", "methods_and_checks": ["Single points in PySCF, in a triple-zeta basis with diffuse functions (quadruple zeta for CCSD(T)), on ωB97X-D3(BJ) structures, with a shared spin–orbit shift and, unless the value is vertical, zero-point energy. A member may never have been made. Each ion has the lowest form that any start reached. Other isomers weren't searched for, and may lie lower. The check that follows covers only the members that are marked as within it. On 23 measured adiabatic ionisation energies of transition metals' compounds (small oxides, carbonyls, Cp compounds and three monofluorides), ωB97M-V is off by a mean of 0.22 eV (2.9%), which passes the limit of 5% that was set beforehand, as do its trends."], "members": [{"member": "Ti(OMe)4(SMe2)", "note": "Ti(OMe)4(SMe2)⁺ has 1 stretched or broken Ti–S bond (3.69 Å). Without the long bond, its pieces are C4H12O4Ti (Hirshfeld charge +0.32) and C2H6S (Hirshfeld charge +0.68). They share the spin, and are closest at O and S (2.35 Å). DFT tends to favour such a sharing of the charge falsely. So this value isn't comparable with an intact ion's.", "ωB97M-V": 7.66, "PBE0-D3(BJ)": 7.45, "r²SCAN-D4": 7.37, "B2GP-PLYP-D3(BJ)": 7.58}, {"member": "Zr(OMe)4(SMe2)", "note": "Zr(OMe)4(SMe2)⁺ has 1 stretched or broken Zr–S bond (3.83 Å). Without the long bond, its pieces are C4H12O4Zr (Hirshfeld charge +0.33) and C2H6S (Hirshfeld charge +0.68). They share the spin, and are closest at O and S (2.34 Å). DFT tends to favour such a sharing of the charge falsely. So this value isn't comparable with an intact ion's.", "ωB97M-V": 7.87, "PBE0-D3(BJ)": 7.66, "r²SCAN-D4": 7.56, "B2GP-PLYP-D3(BJ)": 7.82}, {"member": "Hf(OMe)4(SMe2)", "note": "Hf(OMe)4(SMe2)⁺ has 1 stretched or broken Hf–S bond (3.83 Å). Without the long bond, its pieces are C4H12HfO4 (Hirshfeld charge +0.33) and C2H6S (Hirshfeld charge +0.67). They share the spin, and are closest at O and S (2.35 Å). DFT tends to favour such a sharing of the charge falsely. So this value isn't comparable with an intact ion's.", "ωB97M-V": 7.91, "PBE0-D3(BJ)": 7.71, "r²SCAN-D4": 7.61, "B2GP-PLYP-D3(BJ)": 7.88}], "agreement": {"margin": 0.05, "all methods": {"on_each_member's_sign": {"agree": 3, "disagree": 0}, "on_each_pair's_order": {"agree": 2, "disagree": 0, "too_close_to_tell": 1}}, "PBE0-D3(BJ) against ωB97M-V": {"on_each_member's_sign": {"agree": 3, "disagree": 0}, "on_each_pair's_order": {"agree": 2, "disagree": 0, "too_close_to_tell": 1}, "mean_difference": -0.207, "mean_absolute_difference_as_percent_of_the_mean_size": 2.6, "mean_absolute_difference_in_changes_between_members_as_percent_of_their_mean_size": 4.0}, "r²SCAN-D4 against ωB97M-V": {"on_each_member's_sign": {"agree": 3, "disagree": 0}, "on_each_pair's_order": {"agree": 2, "disagree": 0, "too_close_to_tell": 1}, "mean_difference": -0.3, "mean_absolute_difference_as_percent_of_the_mean_size": 3.8, "mean_absolute_difference_in_changes_between_members_as_percent_of_their_mean_size": 8.0}, "B2GP-PLYP-D3(BJ) against ωB97M-V": {"on_each_member's_sign": {"agree": 3, "disagree": 0}, "on_each_pair's_order": {"agree": 2, "disagree": 0, "too_close_to_tell": 1}, "mean_difference": -0.0533, "mean_absolute_difference_as_percent_of_the_mean_size": 0.7, "mean_absolute_difference_in_changes_between_members_as_percent_of_their_mean_size": 20.0}}}, {"quantity": "the adiabatic electron affinity, in eV", "methods_and_checks": ["Single points in PySCF, in a triple-zeta basis with diffuse functions (quadruple zeta for CCSD(T)), on ωB97X-D3(BJ) structures, with a shared spin–orbit shift and, unless the value is vertical, zero-point energy. A member may never have been made. Each ion has the lowest form that any start reached. Other isomers weren't searched for, and may lie lower. The check that follows covers only the members that are marked as within it. On 36 measured adiabatic electron affinities of transition metals' compounds (mostly oxides and carbonyls, with only two halides), ωB97M-V is off by a mean of 0.20 eV (9.8%), which passes the limit of 12% that was set beforehand, as do its trends."], "members": [{"member": "Ti(OMe)4(SMe2)", "ωB97M-V": 0.62, "PBE0-D3(BJ)": 0.39, "r²SCAN-D4": 0.13, "B2GP-PLYP-D3(BJ)": 0.25}, {"member": "Zr(OMe)4(SMe2)", "note": "Zr(OMe)4(SMe2)⁻ has 1 stretched or broken C–S bond (3.89 Å). Without the long bond, its pieces are C5H15O4SZr (Hirshfeld charge -1.03) and CH3 (Hirshfeld charge +0.03). So this value isn't comparable with an intact ion's. That form came from a start with a ligand already split, which anions with most other ligands didn't have.", "ωB97M-V": 0.04, "PBE0-D3(BJ)": 0.01, "r²SCAN-D4": 0.27, "B2GP-PLYP-D3(BJ)": 0.03}, {"member": "Hf(OMe)4(SMe2)", "note": "Hf(OMe)4(SMe2)⁻ has 1 stretched or broken C–S bond (3.29 Å). Without the long bond, its pieces are C5H15HfO4S (Hirshfeld charge -0.99) and CH3 (Hirshfeld charge -0.01). So this value isn't comparable with an intact ion's.", "ωB97M-V": 0.06, "PBE0-D3(BJ)": 0.04, "r²SCAN-D4": 0.28, "B2GP-PLYP-D3(BJ)": 0.04}], "agreement": {"margin": 0.05, "all methods": {"on_each_member's_sign": {"agree": 1, "disagree": 0, "too_close_to_tell": 2}, "on_each_pair's_order": {"agree": 0, "disagree": 2, "too_close_to_tell": 1}}, "PBE0-D3(BJ) against ωB97M-V": {"on_each_member's_sign": {"agree": 1, "disagree": 0, "too_close_to_tell": 2}, "on_each_pair's_order": {"agree": 2, "disagree": 0, "too_close_to_tell": 1}, "mean_difference": -0.0933, "mean_absolute_difference_as_percent_of_the_mean_size": 38.9, "mean_absolute_difference_in_changes_between_members_as_percent_of_their_mean_size": 36.2}, "r²SCAN-D4 against ωB97M-V": {"on_each_member's_sign": {"agree": 2, "disagree": 0, "too_close_to_tell": 1}, "on_each_pair's_order": {"agree": 0, "disagree": 2, "too_close_to_tell": 1}, "mean_difference": -0.0133, "mean_absolute_difference_as_percent_of_the_mean_size": 130.6, "mean_absolute_difference_in_changes_between_members_as_percent_of_their_mean_size": 124.1}, "B2GP-PLYP-D3(BJ) against ωB97M-V": {"on_each_member's_sign": {"agree": 1, "disagree": 0, "too_close_to_tell": 2}, "on_each_pair's_order": {"agree": 2, "disagree": 0, "too_close_to_tell": 1}, "mean_difference": -0.133, "mean_absolute_difference_as_percent_of_the_mean_size": 55.6, "mean_absolute_difference_in_changes_between_members_as_percent_of_their_mean_size": 62.1}}}, {"quantity": "the peak of the total cross section for ionisation by electrons, in Å²", "methods_and_checks": ["The binary-encounter-Bethe (BEB) model, on PySCF's Hartree–Fock orbitals with its threshold moved to DFT's ionisation energy, or on G₀W₀'s levels from ωB97X-D3(BJ). Both have core potentials beyond Ne. On 1 measured peak cross section of a transition metal's compound, BEB on Hartree–Fock's levels is off by 0.30 Å² (2.0%), but that is too few to judge."], "members": [{"member": "Ti(OMe)4(SMe2)", "BEB on Hartree–Fock's levels": 29.5, "BEB on G₀W₀'s levels": 34.8}, {"member": "Zr(OMe)4(SMe2)", "BEB on Hartree–Fock's levels": 30.3, "BEB on G₀W₀'s levels": 35.6}, {"member": "Hf(OMe)4(SMe2)", "BEB on Hartree–Fock's levels": 30.2, "BEB on G₀W₀'s levels": 35.2}], "agreement": {"BEB on G₀W₀'s levels against BEB on Hartree–Fock's levels": {"on_each_member's_sign": {"agree": 3, "disagree": 0}, "on_each_pair's_order": {"agree": 3, "disagree": 0}, "mean_difference": 5.2, "mean_absolute_difference_as_percent_of_the_mean_size": 17.3, "mean_absolute_difference_in_changes_between_members_as_percent_of_their_mean_size": 37.5}}}, {"quantity": "the mean static electronic polarisability, in Å³", "methods_and_checks": ["ωB97M-V without its VV10 term, in PySCF, with all electrons in x2c-TZVPPall and diffuse functions. The polarisability is the electronic part alone, from the dipole in small static fields. The check that follows covers only the members that are marked as within it. On 16 measured polarisabilities (of hydrides, halides, three metallocenes and OsO4), ωB97M-V is off by a mean of 0.31 Å³ (3.6%), which passes the limit of 6% that was set beforehand, as do its trends."], "members": [{"member": "Ti(OMe)4(SMe2)", "ωB97M-V": 23.4}, {"member": "Zr(OMe)4(SMe2)", "ωB97M-V": 23.8}, {"member": "Hf(OMe)4(SMe2)", "ωB97M-V": 23.5}]}]}